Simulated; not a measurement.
{"formula": "CsCaCuF6", "space_group": "Imma", "property": "magnetic ground state among collinear orders", "method": {"name": "r²SCAN", "program": "dft", "known_error": "On insulators without a U in our tests, it told rightly whether a magnet has a net moment or is an antiferromagnet in 124 of 135, missed measured ordered moments by 0.4 μB on average, and gave an order to 9 of 22 that really have none. Its competing phases and elements may have used any of our builds. Put on one zero, their energies agreed within 0.13 meV per atom in nine of ten, but about one magnetic run in fifty ended in another state."}, "notes": ["The moments are spins alone, and a site's is that within a sphere whose radius is about 0.4 of its atom's shortest bond.", "A label such as F3 counts that element's sites, in the structure's order."], "caution": "Some of these results are doubtful; see the notes after them.", "values": {"magnetic_order": "antiferromagnetic", "kind_of_order_is_decided_in_this_method": true, "net_moment_μB_per_formula_unit": 0.0, "site_moments_μB": {"Cu": [1.16, -1.16], "F3": [0.12, -0.12]}, "list_of_orders": [{"order": "the ground state's order (spins opposed in all of the Cu–Cu pairs at 3.74 Å and all at 6.40 Å)", "energy_meV_per_magnetic_atom": -185}, {"order": "spins opposed in all of the Cu–Cu pairs at 3.74 Å and none at 6.40 Å", "energy_meV_per_magnetic_atom": -179}, {"order": "spins opposed in half of the Cu–Cu pairs at 3.74 Å and half at 6.40 Å", "energy_meV_per_magnetic_atom": -106}, {"order": "spins opposed in none of the Cu–Cu pairs at 3.74 Å and all at 6.40 Å", "energy_meV_per_magnetic_atom": -7.6}, {"order": "parallel spins", "energy_meV_per_magnetic_atom": 0}]}, "structure": {"cell": {"a": 7.486, "b": 7.795, "c": 10.149}, "sites": [["Cs", "4e", 0, 0.25, 0.6026], ["Ca", "4a", 0, 0, 0], ["Cu", "4c", 0.25, 0.25, 0.25], ["F", "4e", 0, 0.25, 0.2358], ["F", "4e", 0, 0.25, 0.8996], ["F", "16j", 0.2517, 0.0799, 0.1191]], "relaxed_in": "r²SCAN", "starting_structure": "a calculated one from the Alexandria database"}, "ground_state": {"method": "r²SCAN", "program": "dft", "energy_above_hull_meV_per_atom": 5}, "notes_on_the_results": {"notes": ["By their coarse meshes of k-points, the list's energies can be several meV off.", "Spins are opposed in all of the Cu–Cu pairs at 3.74 Å. The spins form alternating (101) layers, 3.0 Å apart. The pairs that F bridges at over 140° are Cu–F–Cu at 3.74 Å (171°), all opposed.", "This is the lowest state found from 16 collinear starts. The list's distances and energies, per Cu, are from rougher runs with fewer k-points, on one structure close to the final one. With the two compared states relaxed and with the full k-points, this state lies 140 meV per Cu below parallel spins. The list leaves out further states, from −3.8 up.", "Without a U, the gap in r²SCAN of a compound with moments on an open d shell can be several times too narrow."]}}